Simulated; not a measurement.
{"formula": "Sr5As2OSe", "space_group": "Cmc2_1", "property": "lattice thermal conductivity", "of": {"temperature_K": 300}, "method": {"name": "the phonons' Boltzmann equation with three-phonon, four-phonon and isotope scattering, and wave-like tunnelling between branches, on forces from r²SCAN+rVV10", "program": "The DFT code, phono3py 4.13 and FourPhonon 1.3, with our own scripts for the force constants", "known_error": "In our test of r²SCAN near 300 K on 44 crystals that are bonded in three dimensions, it lay typically 13% above single crystals' measured values and 50% above polycrystals', and one in ten was off by a factor of 2."}, "notes": ["The crystal is taken as perfectly ordered, and any mixing of its elements on one kind of site, as in a solid solution, would usually lower the conductivity, and greatly if their masses differ widely.", "The conductivity is a mean over directions, for the perfect lattice as it is at 0 K, whether or not that survives to this temperature.", "The force constants were fitted to the forces in 78 randomly displaced supercells, with Born charges found by perturbation theory with r²SCAN.", "The strongest bonds set the cubic forces' share, which says little of a loosely held atom.", "The carriers' medians are weighted by the heat that each mode carries, and that of the free path needn't be the product of the other two. These medians follow whichever modes still carry the heat, so more scattering can raise them.", "The carriers' speed along a direction is only its part that way, and the figures that name no direction are of the mean.", "Branches are counted from the lowest at each wavevector.", "The phonons' mesh has 390 wavevectors, and a listed mode's share of the heat is that of all its equivalent wavevectors together. The modes nearest Γ also stand for the longer waves that the mesh misses, so their shares, and those of the lowest frequencies, depend on the mesh.", "Tunnelling between branches is in the conductivity, and is left out of the shares of the heat and of the medians.", "An element's sites are numbered in the order in which the structure lists them.", "Wavevectors q are in the reciprocal axes of the conventional cell.", "The remaining notes are on the crystal's structure and ground state.", "The gap in r²SCAN+rVV10 is typically 20 to 30% too narrow, by our tests."], "values": {"conductivity_W_per_m_K": 1.3, "conductivity_by_axis_W_per_m_K": {"a": 2.0, "b": 0.93, "c": 0.93}, "isotopically_pure_conductivity_W_per_m_K": 1.3, "conductivity_in_100_nm_grains_W_per_m_K": 1.1, "conductivity_by_axis_within_one_100_nm_grain_W_per_m_K": {"a": 1.7, "b": 0.75, "c": 0.78}, "frequency_below_which_heat_is_carried_in_100_nm_grains_cm-1": {"50%": 51, "90%": 169}, "percent_of_heat_by_the_lowest_three_branches_in_100_nm_grains": 39, "lattice_thermal_diffusivity_mm2_per_s": 0.93, "isochoric_heat_capacity_MJ_per_m3_K": 1.39, "heat_carriers": {"median_free_path_nm": 11, "median_speed_km_per_s": 1.8, "median_lifetime_ps": 6.0, "percent_of_heat_capacity_that_carries_half_the_heat": 1.3}, "heat_carriers_along_the_best_direction": {"median_speed_km_per_s": 1.6, "median_lifetime_ps": 4.7, "percent_of_heat_capacity_that_carries_half_the_heat": 1.4}, "heat_carriers_along_the_worst_direction": {"median_speed_km_per_s": 1.3, "median_lifetime_ps": 5.9, "percent_of_heat_capacity_that_carries_half_the_heat": 0.66}, "frequency_below_which_heat_is_carried_cm-1": {"50%": 41, "90%": 141}, "percent_of_heat_by_frequency_cm-1": {"0 to 20": 20, "20 to 40": 27, "40 to 60": 18, "60 to 80": 11, "80 to 100": 6, "100 to 120": 4, "120 to 140": 3, "140 to 160": 2, "160 to 180": 1, "180 to 200": 2, "over 200": 5}, "percent_of_heat_by_branch": {"1": 18, "2": 18, "3": 11, "4": 12, "5": 4, "6": 3, "7 to 54": 33}, "modes_that_carry_the_most_heat": [{"branch": 1, "at": "q = (1/13, 0, 0)", "equivalent_wavevectors": 2, "frequency_cm-1": 15, "speed_km_per_s": 2.6, "lifetime_ps": 65, "percent_of_heat": 3.1}, {"branch": 2, "at": "q = (0, 1/3, 0)", "equivalent_wavevectors": 2, "frequency_cm-1": 16, "speed_km_per_s": 2.5, "lifetime_ps": 55, "percent_of_heat": 2.9}, {"branch": 4, "at": "q = (1/13, 1/3, 0)", "equivalent_wavevectors": 4, "frequency_cm-1": 36, "speed_km_per_s": 4.0, "lifetime_ps": 12, "percent_of_heat": 2.3}, {"branch": 4, "at": "q = (1/13, 1/3, 1/5)", "equivalent_wavevectors": 8, "frequency_cm-1": 41, "speed_km_per_s": 3.6, "lifetime_ps": 8.1, "percent_of_heat": 2.3}, {"branch": 2, "at": "q = (1/13, 0, 1/5)", "equivalent_wavevectors": 4, "frequency_cm-1": 17, "speed_km_per_s": 2.3, "lifetime_ps": 35, "percent_of_heat": 2.2}, {"branch": 3, "at": "q = (1/13, 0, 0)", "equivalent_wavevectors": 2, "frequency_cm-1": 25, "speed_km_per_s": 4.0, "lifetime_ps": 18, "percent_of_heat": 2.1}, {"branch": 4, "at": "q = (1/13, 0, 1/5)", "equivalent_wavevectors": 4, "frequency_cm-1": 35, "speed_km_per_s": 4.0, "lifetime_ps": 9.9, "percent_of_heat": 1.9}, {"branch": 2, "at": "q = (0, 1/3, 1/5)", "equivalent_wavevectors": 4, "frequency_cm-1": 22, "speed_km_per_s": 2.6, "lifetime_ps": 19, "percent_of_heat": 1.6}], "heat_capacity_weighted_anharmonic_linewidth_percent_of_frequency": 2.3, "cubic_forces_at_classical_thermal_displacements_percent_of_harmonic": 18, "four_phonon_percent_of_heat_carrying_phonons_scattering": 8, "tunnelling_percent_of_conductivity": 17}, "structure": {"cell": {"a": 4.488, "b": 17.719, "c": 12.851}, "sites": [["Sr", "4a", 0, 0.0185, 0], ["Sr", "4a", 0, 0.1431, 0.2419], ["Sr", "4a", 0, 0.1611, 0.6039], ["Sr", "4a", 0, 0.2162, 0.9247], ["Sr", "4a", 0, 0.4839, 0.2305], ["As", "4a", 0, 0.3572, 0.568], ["As", "4a", 0, 0.3953, 0.9257], ["O", "4a", 0, 0.0269, 0.6698], ["Se", "4a", 0, 0.3125, 0.2622]], "relaxed_in": "r²SCAN+rVV10", "starting_structure": "a calculated one from the Alexandria database"}, "ground_state": {"method": "r²SCAN+rVV10", "program": "dft", "energy_above_hull_meV_per_atom": 86, "magnetic_order": "none"}, "notes_on_the_results": {"notes": ["The conductivity would be 9% higher without four-phonon scattering, and 2% lower in the relaxation-time approximation.", "Our own correction for the longest sound waves, which phono3py's mesh samples poorly, gives 11% of the conductivity.", "The grains' walls are taken to scatter every phonon. The conductivity in grains includes 0.22 W/(m K) of tunnelling, which was calculated again with the walls' scattering added to the modes' widths. The values by axis within one grain include tunnelling.", "Tunnelling isn't calculated again for the mean values without four-phonon scattering and with one isotope of each element, but is held at 0.21 W/(m K).", "By the fitted force constants, the lowest optical mode at Γ is 25 cm⁻¹, with 66% of its kinetic energy on Sr (31% on Sr5 and 13% on Sr1), 19% on Se and 13% on As (12% on As1); and the lowest mode of the waves that double the cell, at q = (0, 0, 1/2), is 22 cm⁻¹, moving the atoms mostly along b, with 65% of its kinetic energy on Sr (16% on Sr5 and 14% on Sr2), 19% on As (12% on As1) and 13% on Se. Under 40 cm⁻¹ the fit can be off by tens of cm⁻¹, and can hide a weak instability. A mode can be low because its atoms are heavy, so these shares needn't show which atom is held most loosely.", "A separate calculation of its harmonic spectrum, by frozen waves, found no imaginary mode at its own wavevectors."]}, "run_times": {"this_property": ["Drawing of randomly displaced supercells: 2 s on 4 vCPUs (AMD EPYC).", "r²SCAN+rVV10 single point, 82 runs: from 10 s (54 atoms, 4 k-points) to 87 s (90 atoms, 4 k-points) on 16 vCPUs, summing to 36 min.", "r²SCAN DFPT permittivity and Born charges with their ground state (18 atoms, 81 k-points, further k-points of its own for the field's response): 98 s on 16 vCPUs (AMD EPYC).", "phono3py and FourPhonon, phonon Boltzmann transport with three-phonon scattering and randomly sampled four-phonon processes, after a fit of force constants to given forces (18 atoms, 390 three-phonon q-points): 5.3 min on 16 vCPUs (AMD EPYC).", "Together these used 12 vCPU-hours."]}}